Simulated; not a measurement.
{"formula": "Ge2SiS4", "space_group": "P2_1/c", "property": "point defect", "of": {"defect": "Si vacancy"}, "method": {"name": "r²SCAN+rVV10 supercell at one k-point, searched from several starting structures in PBEsol, corrected for its size, and set against HSE06's band edges", "program": "VASP 6.6.1, with our DFT code for the band edges and the permittivity, and pydefect 0.10.1 for the correction"}, "notes": ["Charges from +2 to −4 were calculated, in a supercell of 56 atoms whose images lie 10.9 Å apart. There, at one mean-value k-point, away from Γ, VASP relaxed 55 defect structures with PBEsol, and then, with r²SCAN+rVV10, the best at each charge that the defect held. A relaxation stops, often at its first step in the second functional, once it is predicted to gain under 4 meV more in the first or 8 meV in the second, and that gain is counted. One that runs out of steps may have up to 50 meV left. The size correction (after Kumagai and Oba) uses a static permittivity of 11.1 to 12.5 by axis.", "The remaining notes are on the crystal's structure and ground state.", "The gap in r²SCAN+rVV10 is typically 20 to 30% too narrow, by our tests."], "caution": "Some of these results are doubtful; see the notes after them.", "values": {"host_band_gap_eV": 3.04, "stable_charges": [2, 0, -2, -4], "further_charges_may_be_stable": true, "transition_levels": [{"charges": "+2/0", "above_valence_band_eV": 0.73, "below_conduction_band_eV": 2.31}, {"charges": "0/-2", "above_valence_band_eV": 1.1, "below_conduction_band_eV": 1.94}, {"charges": "-2/-4", "above_valence_band_eV": 1.74, "below_conduction_band_eV": 1.31}], "formation_energy_with_fermi_level_at_valence_band_top_eV": {"+2": 0.89, "+1": 1.63, "0": 2.36, "-1": 3.51, "-2": 4.56, "-4": 8.03}, "formation_energy_with_fermi_level_in_mid_gap_eV": 1.51, "growth_for_these_energies": {"favours_the_defect": "most", "chemical_potentials_from_elements_at_0_K_eV": {"Si": -1.06}, "in_equilibrium_with": ["the phases into which the crystal would decompose, in its place", "elemental Ge", "solid GeSiS₄ from Alexandria", "solid GeS₂ from the Materials Project"]}}, "structure": {"cell": {"a": 8.015, "b": 8.38, "c": 10.923, "beta": 117.37}, "sites": [["Ge", "4e", 0.0347, 0.1679, 0.2803], ["Ge", "4e", 0.4754, 0.747, 0.9026], ["Si", "4e", 0.1997, 0.7179, 0.5298], ["S", "4e", 0.0659, 0.1902, 0.6043], ["S", "4e", 0.1939, 0.6237, 0.7101], ["S", "4e", 0.2487, 0.5411, 0.4064], ["S", "4e", 0.4319, 0.6296, 0.0857]], "relaxed_in": "r²SCAN+rVV10", "starting_structure": "a guess, made by putting other elements into another crystal's structure, and relaxing or resizing it with learned potentials"}, "ground_state": {"method": "r²SCAN+rVV10", "program": "our DFT code", "energy_above_hull_meV_per_atom": 56, "magnetic_order": "none"}, "notes_on_the_results": {"notes": ["Aligned by the mean electrostatic potential, HSE06's valence-band top lies 0.28 eV below r²SCAN+rVV10's, and its conduction-band bottom 0.27 eV above r²SCAN+rVV10's, whose gap is 2.49 eV with the supercell's settings. Unless it is said below, a deep level stays put while those edges move, so its depth changes by that edge's shift.", "The level (+2/0) takes more than one electron at once, but there the charge +1 lies 0.01 eV higher, so near that a negative U isn't shown. The level (0/−2) takes more than one electron at once, but there the charge −1 lies 0.05 eV higher, so near that a negative U isn't shown. The level (−2/−4) takes more than one electron at once, but there the charge −3 lies 0.09 eV higher with its hole self-trapped (and its self-interaction taken out), so near that a negative U isn't shown.", "At a charge of −4, one Ge atom nearby moves 1.1 Å towards the site, and then has 3 S at 2.39 to 2.47 Å, while 4 other Ge atoms move 0.6 to 0.9 Å towards the site. At a charge of −2, one S atom nearby moves 1.0 Å, and then has 1 S at 2.07 Å and 1 Ge at 2.42 Å, while 3 other S atoms move 0.5 to 0.7 Å. At a charge of 0, one S atom nearby moves 2.2 Å, into the empty site, and then has 2 S at 2.05 to 2.08 Å. At a charge of +2, one S atom nearby moves 2.0 Å, into the empty site, and then has 2 S at 2.00 to 2.08 Å, while one other S atom moves 1.9 Å, and 4 atoms have between them formed 3 S–S bonds of 2.00 to 2.11 Å.", "These energies put the crystal 56 meV per atom above its competing phases of other formulas, so it is taken as level with them, which narrows the chemical potentials' range or fixes them.", "The following capture's numbers are only for information, and aren't settled, since one of its two states is never stable. At a charge of −3 the defect can capture an electron from the conduction-band bottom, which frees 1.39 eV. The atoms then move, by 3.8 amu^½ Å in mass-weighted distance, and give 0.43 eV to phonons, so the emission peaks at 0.96 eV. By the forces that set off that motion, the phonons' mean energy is 35 meV, and so the Huang–Rhys factor is 12. That makes the band 0.29 eV wide at half its height in the cold, and 0.38 eV at 300 K. The two states' parabolas cross 0.53 eV up, which is the classical barrier to capture without light. Any error in HSE06's gap passes into these energies. This capture is at the level (−3/−4), 1.65 eV above the valence-band top and 1.39 eV below the conduction-band bottom. That isn't among the levels above, since the state at a charge of −3 misses being stable by 0.09 eV where it comes nearest. In that state the hole traps itself. 37% of its orbital is on one Ge, with 39% in all on three S nearby. The Ge's 3 bonds to S, of 2.44 Å, shorten by between 0.12 and 0.15 Å. The Ge moves 0.29 Å relative to those neighbours.", "At a charge of +2 and 0 at least one starting structure didn't settle, or rearranged the whole cell, and is left out. At a charge of −2 or above, the vacancy's holes can bond the anions around it in many ways. So further starting structures brought those anions together, or moved one towards the empty site. The most promising new structures, if any, were also relaxed in r²SCAN+rVV10, and count where it finds them clearly lower. A still lower one isn't ruled out.", "With the Fermi level at the valence-band top, the formation energy is 6.38 eV at a charge of −3. By these runs that charge is never stable.", "With the Fermi level less than 1.04 eV below the conduction-band bottom its energy is below zero, so it would form until it had pushed the Fermi level back. No growth is in equilibrium with so unstable a crystal. Its own atoms' chemical potentials are on average 0.06 eV higher than those that are used, and one element's may be many times that, which would shift the formation energies, but not the levels.", "The size correction reaches 2.1 eV, so the energy at a charge of −4 is less sure. Only the nearest neighbours are listed, so longer bonds may be left out. HSE06 often makes so wide a gap too narrow, by a few tenths of an eV or, in the widest, by over 2 eV, so levels may lie further from one edge or both than is given, and one just inside the true gap may be missed. The edges' error also passes into the formation energies of charged states, and of those with a shallow or localised carrier."], "on_the_method": {"known_error": "This sort of defect wasn't checked systematically, but donors' levels deeper than 0.1 eV were 0.4 eV from measured ones on average, and anion vacancies' 0.6 eV; formation energies were 0.5 eV off for Schottky and Frenkel pairs, nearly all in halides, and a like calculation of neutral oxygen vacancies was 0.8 eV off."}}, "run_times": {"this_property": ["Our DFT code, r²SCAN single point (28 atoms, 16 k-points): 12 s on 4 vCPUs (AMD EPYC).", "Our DFT code, r²SCAN single point (28 atoms, 60 k-points): 12 s on 16 vCPUs (AMD EPYC).", "Our DFT code, r²SCAN single point with band energies, 3 runs (28 atoms, 16 k-points): from 14 s (bands at 34 k-points) to 20 s (bands at 50 k-points) on 16 vCPUs (AMD EPYC), summing to 51 s.", "Our DFT code, HSE06 single point with band energies (28 atoms, 20 k-points, bands at 3 k-points): 3.9 min on 32 vCPUs (AMD EPYC).", "Our DFT code, r²SCAN single point with band energies (28 atoms, 30 k-points, bands at 4 k-points): 8 s on 16 vCPUs (AMD EPYC).", "Our DFT code, r²SCAN DFPT Γ-point phonons, permittivity and Born charges with their ground state (28 atoms, 24 k-points, further k-points of its own for the field's response): 1.9 min on 16 vCPUs (AMD EPYC).", "pydefect, finite-size charge corrections, 58 runs: 2 to 5 s each on 4 vCPUs, summing to 2.5 min.", "Its runs, timed or not, include those on the perfect crystal, and any on an element, but not those behind its hull of competing phases."]}}